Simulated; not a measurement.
{"formula": "KNaSb2O4", "space_group": "C2", "property": "spin–orbit splittings at the band edges", "method": {"name": "r²SCAN with spin–orbit coupling", "program": "dft", "known_error": "In our tests on 11 semiconductors with no atom heavier than tellurium, r²SCAN's split-off energies were typically 5% under the measured ones (in Carrier and Wei, arXiv:cond-mat/0403409), while its gaps are usually too narrow, and its spin splittings have had only one test against measurement (Sakano et al., arXiv:1205.3005)."}, "notes": ["The bands, and so the gap, were made self-consistent with spin–orbit coupling, with no atom moved.", "Coordinates of k are in the reciprocal axes of the conventional cell.", "The remaining notes are on the crystal's structure and ground state.", "The gap in r²SCAN is typically 20 to 30% too narrow, by our tests."], "values": {"r²SCAN_gap_without_the_coupling_eV": 2.38, "r²SCAN_gap_with_the_coupling_eV": 2.37, "valence_top_at": "near k = (0.01, 0.63, 0)", "conduction_bottom_at": "zone-boundary point k = (0, 1, 0)", "valence_spin_splitting_meV": 0, "conduction_spin_splitting_meV": 0, "conduction_spin_splitting_coefficient_α_eV_Å": "under 0.05"}, "structure": {"cell": {"a": 7.532, "b": 8.777, "c": 5.526, "beta": 127.12}, "sites": [["K", "2a", 0, 0, 0], ["Na", "2b", 0, 0.2331, 0.5], ["Sb", "2a", 0, 0.5633, 0], ["Sb", "2b", 0, 0.7553, 0.5], ["O", "4c", 0.1983, 0.6196, 0.4774], ["O", "4c", 0.1987, 0.7048, 0.9856]], "relaxed_in": "r²SCAN", "starting_structure": "a calculated one from the Open Quantum Materials Database"}, "ground_state": {"method": "r²SCAN", "program": "dft", "energy_above_hull_meV_per_atom": 20, "magnetic_order": "none"}, "notes_on_the_results": {"notes": ["Without the coupling, neither edge is a threefold level that lies clear of the other bands, so no split-off energy is given.", "Spins at the valence edge: the band's two branches lie within 1 meV of each other. The edge is a valley away from the k-points at which time reversal makes them meet, so it has no linear coefficient.", "Spins at the conduction edge: the band's two branches lie within 1 meV of each other. Near the zone-boundary point k = (0, 1, 0) they have no splitting that is linear in k, or one with a coefficient under 0.05 eV Å. The fit gives about 0.032, which is too small to be resolved here."]}, "run_times": {"this_property": ["r²SCAN+SOC single point with band energies (8 atoms, 60 k-points, with a search for the band edges over many further k-points): 19 s on 16 vCPUs (Intel Xeon)."]}}